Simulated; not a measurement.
{"material": "amorphous SiO₂/largely crystalline HfO₂ with an oxide layer of 50% Rb and 50% Ta", "family": "dipole layers between amorphous silica and largely crystalline hafnia", "design": {"dopant": "Rb", "codopant": "Ta", "share": 50}, "added_cations_1e14_per_cm2": {"Rb": 3.63, "Ta": 3.63}, "method": "Learned potentials made this structure. NEP89 quenched the two films, and PET-MAD relaxed them, and then, with every mass set to 25 u, melted the middle of the stack at 5000 K, held it at 3200 K for 4.5 ps, cooled it to 1400 K in 9 ps and then to 100 K, and relaxed it. r²SCAN at 500 eV (PAW, Γ point, dipole correction) then relaxed it for up to 12 steps, towards 0.12 eV/Å. Atoms tagged 0 stayed where the potentials put them, and those tagged 2 moved as one body. The undoped stacks' and crystalline oxides' values were calculated beforehand in the DFT code, with the same PAW files. A threshold shift is the vacuum step of a blank, which is the same stack with a layer of HfO₂, less this stack's.", "check_against_measurements": "This method missed its check: for six elements, differences between mean shifts were 0.32 V off, where 0.25 was allowed and predicting no change gives 0.44. That supports a large change's direction, and not its size. The other quantities are unchecked. No measured shift was compared for Rb.", "limits": "There is no silicon channel, gate metal or fixed charge, and the layer was put at the interface by hand. The potentials have no explicit long-range electrostatics. PET-MAD's energies favour large dipoles more than r²SCAN's do, so it probably exaggerates differences between layers. The slab's free faces can set its gap. The melt's height is fixed by an assumed volume for each oxide, which the added thickness mostly repeats.", "note": "This is one small glass. Its step scatters from glass to glass by 0.6 to 1.2 V, depending on the layer, so only the mean of many is a prediction. A state's shares are as the DFT code divides it among the atoms, and another division would give other shares.", "zero_of_the_shifts": "The blank only adds HfO₂ to HfO₂, which should shift nothing, yet its vacuum step lies 0.26 ± 0.05 V from that of the stack with no layer, for an unknown cause. So the zero of these shifts is unsure by about that much, and those from the blank were mostly more negative than the measured ones.", "threshold_shift_of_all_cells_V": {"mean": -1.18, "standard_error": 0.084, "cells": 128, "mean_from_the_stack_with_no_layer": -0.916}, "r2SCAN": {"vacuum_step_hafnia_less_silica_eV": 0.104, "slab_gap_eV": 4.038, "highest_filled_state_shares": {"O": 0.95, "Si": 0.0, "Hf": 0.03, "Ta": 0.01, "Rb": 0.0}, "lowest_empty_state_shares": {"O": 0.69, "Si": 0.27, "Hf": 0.0, "Ta": 0.0, "Rb": 0.04}, "threshold_shift_V": -1.442, "largest_force_left_eV_per_angstrom": 0.084, "dopants": {"Rb": {"effective_coordination_number": 5.17, "oxygen_bond_angstrom": 2.932, "share_of_its_oxygens_on_Si": 0.72, "share_of_its_oxygens_on_Hf": 0.17}, "Ta": {"effective_coordination_number": 4.76, "oxygen_bond_angstrom": 1.922, "share_of_its_oxygens_on_Si": 0.26, "share_of_its_oxygens_on_Hf": 0.63}}, "Si_O_Si_bridges": 44, "oxygens_on_one_Si": 8, "O_O_bonds": 0}, "structure_from_the_learned_potentials": {"cell_angstrom": [10.5, 10.5, 30.0], "elements": "O Si O O O O Si O O O Si O O O Si O O Si O Si O Si O O O Si O Si Si O Si Si O O O O Si O O O O O Si O O O O O Si Si Si Si O O O O O O O O Si O O Si Si Si O O Si O Si O Hf O O O Hf Hf Hf O O O Hf Hf O O O Hf Hf O O Hf O O O O Hf O O Hf Hf Hf O O O O O O Hf O Hf O O O O O Hf O Hf Hf O Hf O Hf O O O O O O Hf O Hf O O O O O Hf Hf O O O O Ta O O O O O O Rb Ta O Rb Ta Rb O Ta Rb O O O O", "tags": "10101111011001011011101010001011110111000010000100101010010000010110110022222221112212211212111112211222112221112121212121212121221122121211121111111111111111111111", "positions_angstrom": [[10.191, 6.057, 17.386], [9.276, 6.598, 8.942], [8.988, 2.144, 13.994], [2.996, 5.014, 5.225], [6.632, 2.855, 10.963], [7.081, 9.874, 17.641], [0.741, 5.998, 12.172], [6.078, 9.626, 13.33], [1.563, 6.036, 6.956], [8.626, 6.271, 10.344], [1.571, 1.506, 12.209], [9.256, 2.443, 7.51], [2.486, 1.594, 8.95], [7.045, 0.014, 10.993], [8.118, 1.306, 7.399], [7.972, 7.109, 16.057], [4.646, 4.238, 12.335], [5.619, 5.34, 8.496], [2.461, 0.442, 11.289], [3.389, 0.63, 9.948], [9.638, 6.096, 12.765], [3.418, 9.474, 7.479], [4.294, 4.015, 15.887], [8.483, 7.932, 8.424], [6.715, 3.019, 15.092], [4.455, 5.193, 5.928], [5.246, 6.572, 5.566], [1.819, 4.564, 6.292], [8.343, 2.859, 15.312], [4.248, 5.209, 7.586], [5.794, 3.532, 16.336], [1.08, 3.687, 10.326], [2.003, 5.066, 12.896], [0.424, 5.049, 10.867], [0.328, 7.123, 8.888], [7.74, 7.965, 12.049], [9.532, 0.622, 13.812], [2.682, 3.835, 10.648], [0.644, 3.569, 8.797], [4.739, 2.2, 7.642], [10.146, 8.079, 6.514], [4.772, 8.794, 6.903], [7.289, 9.567, 12.359], [6.522, 4.073, 7.977], [7.016, 1.912, 6.365], [3.622, 9.763, 9.082], [6.17, 6.789, 8.024], [4.856, 1.214, 10.239], [5.922, 2.996, 6.886], [5.887, 7.631, 6.65], [6.493, 1.342, 10.252], [8.675, 8.676, 6.998], [0.606, 0.711, 13.245], [8.685, 10.321, 7.047], [0.62, 2.362, 11.187], [0.257, 4.085, 6.189], [2.465, 3.141, 6.814], [1.29, 7.457, 12.104], [2.119, 8.528, 7.332], [7.323, 1.287, 8.813], [10.026, 3.853, 7.643], [3.101, 0.407, 6.746], [5.366, 3.873, 5.626], [6.008, 4.324, 11.391], [0.922, 7.451, 7.395], [8.264, 6.426, 11.917], [7.091, 5.285, 12.163], [9.201, 5.213, 8.043], [3.038, 3.963, 12.252], [5.5, 5.186, 10.084], [3.167, 1.871, 7.494], [7.318, 8.254, 6.16], [9.77, 2.47, 23.245], [8.415, 9.474, 24.706], [3.164, 5.97, 24.716], [8.414, 5.969, 24.707], [9.782, 5.969, 23.239], [7.113, 4.217, 24.345], [9.782, 9.471, 23.237], [6.889, 5.815, 21.104], [9.281, 10.347, 15.198], [2.157, 5.961, 16.442], [1.868, 7.719, 24.346], [7.119, 7.72, 24.337], [1.739, 4.652, 18.868], [8.356, 0.734, 22.755], [5.965, 2.472, 24.774], [0.731, 2.635, 18.797], [7.927, 7.463, 20.618], [3.106, 4.212, 22.764], [1.855, 2.916, 17.116], [1.86, 0.722, 24.353], [1.731, 6.116, 20.849], [4.368, 9.437, 21.129], [1.744, 2.639, 20.535], [10.158, 9.365, 17.392], [5.69, 9.557, 19.416], [0.712, 2.47, 24.775], [5.635, 4.217, 22.961], [5.26, 2.296, 19.249], [2.888, 4.396, 20.641], [4.53, 5.97, 23.243], [0.386, 4.217, 22.962], [5.974, 5.975, 24.765], [1.56, 7.696, 18.764], [9.165, 2.442, 21.151], [3.119, 7.722, 22.761], [5.634, 0.724, 22.961], [4.518, 2.471, 23.252], [1.408, 0.7, 19.048], [2.812, 0.726, 20.604], [4.291, 5.972, 20.824], [5.976, 9.468, 24.767], [4.109, 4.025, 18.902], [5.645, 7.722, 22.949], [9.355, 0.72, 18.884], [7.113, 0.723, 24.344], [6.61, 3.693, 19.768], [4.53, 9.472, 23.245], [0.267, 9.476, 19.348], [3.156, 2.473, 24.734], [2.977, 7.792, 20.611], [8.357, 4.211, 22.757], [8.32, 4.276, 20.631], [0.723, 5.973, 24.77], [9.579, 7.81, 19.499], [3.164, 9.473, 24.717], [4.213, 2.479, 21.087], [0.386, 0.724, 22.962], [3.105, 0.734, 22.766], [5.832, 5.612, 19.228], [3.924, 8.472, 18.824], [1.861, 4.217, 24.352], [8.406, 2.472, 24.724], [9.526, 5.896, 21.128], [0.397, 7.721, 22.952], [7.985, 5.8, 18.912], [8.37, 7.722, 22.752], [8.329, 0.635, 20.701], [0.15, 6.046, 19.339], [1.81, 9.405, 20.792], [0.722, 9.467, 24.768], [6.273, 7.604, 19.299], [9.744, 9.758, 21.111], [2.962, 4.466, 17.198], [7.174, 9.35, 20.828], [3.191, 8.591, 15.954], [8.896, 4.332, 15.595], [5.534, 2.25, 17.272], [2.654, 2.501, 12.917], [6.616, 0.966, 19.763], [10.499, 9.373, 10.655], [8.415, 5.667, 16.94], [8.624, 1.93, 16.627], [3.952, 7.676, 13.202], [3.005, 7.549, 17.387], [0.07, 7.786, 15.045], [9.82, 4.012, 19.212], [8.724, 0.024, 17.095], [4.78, 0.352, 15.338], [4.267, 6.146, 17.768], [8.78, 10.222, 12.713], [4.143, 0.594, 19.118], [6.515, 4.735, 17.169]]}, "structure_after_r2SCAN": {"cell_angstrom": [10.5, 10.5, 30.0], "elements": "O Si O O O O Si O O O Si O O O Si O O Si O Si O Si O O O Si O Si Si O Si Si O O O O Si O O O O O Si O O O O O Si Si Si Si O O O O O O O O Si O O Si Si Si O O Si O Si O Hf O O O Hf Hf Hf O O O Hf Hf O O O Hf Hf O O Hf O O O O Hf O O Hf Hf Hf O O O O O O Hf O Hf O O O O O Hf O Hf Hf O Hf O Hf O O O O O O Hf O Hf O O O O O Hf Hf O O O O Ta O O O O O O Rb Ta O Rb Ta Rb O Ta Rb O O O O", "tags": "10101111011001011011101010001011110111000010000100101010010000010110110022222221112212211212111112211222112221112121212121212121221122121211121111111111111111111111", "positions_angstrom": [[10.929, 6.193, 17.415], [9.276, 6.598, 8.942], [9.503, 2.227, 14.006], [2.996, 5.014, 5.225], [6.668, 2.903, 10.965], [7.837, 10.021, 17.79], [0.792, 6.001, 12.176], [6.216, 9.681, 13.4], [1.563, 6.036, 6.956], [8.653, 6.299, 10.356], [1.704, 1.501, 12.188], [9.256, 2.443, 7.51], [2.486, 1.594, 8.95], [7.125, 0.086, 11.05], [8.118, 1.306, 7.399], [8.692, 7.246, 16.116], [4.694, 4.284, 12.334], [5.619, 5.34, 8.496], [2.582, 0.445, 11.278], [3.447, 0.645, 9.924], [9.697, 6.121, 12.761], [3.418, 9.474, 7.479], [4.997, 4.094, 15.999], [8.483, 7.932, 8.424], [7.383, 3.188, 15.15], [4.455, 5.193, 5.928], [5.246, 6.572, 5.566], [1.819, 4.564, 6.292], [9.003, 3.011, 15.348], [4.248, 5.209, 7.586], [6.508, 3.666, 16.436], [1.12, 3.688, 10.326], [2.038, 5.06, 12.894], [0.456, 5.04, 10.875], [0.328, 7.123, 8.888], [7.862, 8.044, 12.065], [9.799, 0.64, 13.833], [2.726, 3.861, 10.63], [0.644, 3.569, 8.797], [4.739, 2.2, 7.642], [10.146, 8.079, 6.514], [4.772, 8.794, 6.903], [7.415, 9.643, 12.416], [6.522, 4.073, 7.977], [7.016, 1.912, 6.365], [3.622, 9.763, 9.082], [6.17, 6.789, 8.024], [4.915, 1.225, 10.206], [5.922, 2.996, 6.886], [5.887, 7.631, 6.65], [6.544, 1.377, 10.278], [8.675, 8.676, 6.998], [0.826, 0.584, 13.182], [8.685, 10.321, 7.047], [0.715, 2.342, 11.183], [0.257, 4.085, 6.189], [2.465, 3.141, 6.814], [1.377, 7.446, 12.076], [2.119, 8.528, 7.332], [7.323, 1.287, 8.813], [10.026, 3.853, 7.643], [3.101, 0.407, 6.746], [5.366, 3.873, 5.626], [6.056, 4.376, 11.4], [0.922, 7.451, 7.395], [8.328, 6.482, 11.938], [7.119, 5.364, 12.164], [9.201, 5.213, 8.043], [3.089, 3.994, 12.236], [5.527, 5.21, 10.083], [3.167, 1.871, 7.494], [7.318, 8.254, 6.16], [10.584, 2.611, 23.304], [9.229, 9.614, 24.765], [3.979, 6.11, 24.775], [9.229, 6.11, 24.766], [10.597, 6.109, 23.298], [7.928, 4.358, 24.404], [10.597, 9.612, 23.296], [7.69, 5.954, 21.176], [9.658, 10.374, 15.23], [2.921, 6.094, 16.507], [2.682, 7.86, 24.404], [7.934, 7.861, 24.396], [2.492, 4.787, 18.959], [9.171, 0.874, 22.814], [6.779, 2.612, 24.832], [1.448, 2.724, 18.893], [8.724, 7.603, 20.688], [3.921, 4.353, 22.823], [2.548, 3.041, 17.209], [2.674, 0.862, 24.412], [2.522, 6.274, 20.897], [5.166, 9.569, 21.2], [2.519, 2.764, 20.603], [10.92, 9.592, 17.408], [6.478, 9.69, 19.522], [1.527, 2.611, 24.834], [6.45, 4.358, 23.02], [6.055, 2.428, 19.346], [3.657, 4.52, 20.713], [5.345, 6.111, 23.302], [1.201, 4.358, 23.021], [6.789, 6.116, 24.824], [2.308, 7.841, 18.784], [9.998, 2.586, 21.202], [3.933, 7.863, 22.82], [6.449, 0.865, 23.02], [5.333, 2.612, 23.311], [2.204, 0.82, 19.111], [3.6, 0.86, 20.669], [5.085, 6.088, 20.9], [6.79, 9.609, 24.826], [4.851, 4.122, 18.975], [6.46, 7.862, 23.008], [10.142, 0.955, 18.93], [7.928, 0.863, 24.403], [7.389, 3.844, 19.839], [5.344, 9.612, 23.304], [1.068, 9.608, 19.382], [3.97, 2.614, 24.792], [3.774, 7.917, 20.69], [9.172, 4.352, 22.816], [9.105, 4.411, 20.695], [1.538, 6.114, 24.828], [10.355, 7.959, 19.53], [3.978, 9.614, 24.776], [4.993, 2.613, 21.155], [1.201, 0.865, 23.021], [3.92, 0.874, 22.825], [6.596, 5.758, 19.322], [4.702, 8.606, 18.888], [2.676, 4.358, 24.411], [9.221, 2.612, 24.783], [10.322, 6.037, 21.174], [1.212, 7.861, 23.011], [8.755, 5.939, 18.964], [9.184, 7.863, 22.81], [9.145, 0.781, 20.767], [0.908, 6.185, 19.372], [2.609, 9.522, 20.827], [1.537, 9.608, 24.827], [7.05, 7.738, 19.394], [10.565, 9.91, 21.146], [3.673, 4.584, 17.313], [7.996, 9.49, 20.899], [3.906, 8.707, 16.009], [9.606, 4.468, 15.608], [6.344, 2.373, 17.37], [2.75, 2.524, 12.895], [7.39, 1.109, 19.91], [10.612, 9.363, 10.727], [9.146, 5.803, 16.991], [9.353, 2.08, 16.64], [4.326, 7.611, 13.411], [3.767, 7.678, 17.462], [0.759, 7.943, 15.13], [10.575, 4.164, 19.25], [9.432, 0.195, 17.172], [5.227, 0.56, 15.527], [4.995, 6.253, 17.876], [8.878, 10.337, 12.783], [4.925, 0.729, 19.188], [7.245, 4.88, 17.235]]}, "run_times": ["melt and quench of 2 cells with the learned potential PET-MAD, 64 runs (164 atoms): 2,657 to 6,683 s each on 4 vCPUs (AMD EPYC, Intel Xeon).", "r²SCAN relaxation, 128 runs (164 atoms): 102 to 1,099 s each on 16 vCPUs (AMD EPYC, Intel Xeon).", "HSE06 single point, 4 runs (164 atoms): 450 to 1,037 s each on 16 vCPUs (AMD EPYC, Intel Xeon)."]}